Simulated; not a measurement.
{"formula": "HgCdSe2", "space_group": "Cm", "property": "spin–orbit splittings at the band edges", "method": {"name": "r²SCAN with spin–orbit coupling", "program": "dft", "known_error": "In our tests on 11 semiconductors with no atom heavier than tellurium, r²SCAN's split-off energies were typically 5% under the measured ones (in Carrier and Wei, arXiv:cond-mat/0403409), while its gaps are usually too narrow, and its spin splittings have had only one test against measurement (Sakano et al., arXiv:1205.3005)."}, "notes": ["The bands, and so the gap, were made self-consistent with spin–orbit coupling, with no atom moved.", "The ground state's gap with the coupling is from another run, whose band edges were sought in another way.", "Coordinates of k are in the reciprocal axes of the conventional cell.", "The remaining notes are on the crystal's structure and ground state.", "With spin–orbit coupling a gap in r²SCAN+rVV10 is usually too narrow, so it needn't be nearer the real one than the gap without."], "caution": "Some of these results are doubtful; see the notes after them.", "values": {"r²SCAN_gap_without_the_coupling_eV": 0.18, "r²SCAN_gap_with_the_coupling_eV": 0.09, "valence_top_at": "near k = (0.05, 0, 0)", "conduction_bottom_at": "Γ", "valence_spin_splitting_meV": 6, "conduction_spin_splitting_meV": 0, "conduction_spin_splitting_coefficient_α_eV_Å": 0.6}, "structure": {"cell": {"a": 14.368, "b": 4.334, "c": 7.486, "beta": 100.07}, "sites": [["Hg", "2a", 0, 0, 0], ["Hg", "2a", 0.2498, 0, 0.747], ["Cd", "2a", 0.5001, 0, 0.4979], ["Cd", "2a", 0.7504, 0, 0.2469], ["Se", "2a", 0.1885, 0, 0.0624], ["Se", "2a", 0.4379, 0, 0.8098], ["Se", "2a", 0.6865, 0, 0.5573], ["Se", "2a", 0.9371, 0, 0.3139]], "relaxed_in": "r²SCAN+rVV10", "starting_structure": "a calculated one from the Alexandria database"}, "ground_state": {"method": "r²SCAN+rVV10", "program": "dft", "energy_above_hull_meV_per_atom": 17, "magnetic_order": "none"}, "notes_on_the_results": {"notes": ["In so narrow a gap the coupling may have inverted the bands, which this calculation doesn't check.", "r²SCAN's gap with the coupling, 0.09 eV, is well under HSE06's with spin–orbit coupling, 0.52, which can make the spin splittings many times too large.", "Without the coupling, the valence edge at Γ has three levels within 15 meV. With it, the second pair of levels there lies 10 meV lower than the first, and the third 289 meV lower. The closest fit to one threefold level has a split-off energy of 284 meV. That doesn't count as a value, since the coupling may have carried them past the other edge.", "Without the coupling, the conduction edge isn't a threefold level that lies clear of the other bands, so it gets no split-off energy.", "Spins at the valence edge: the band's two branches lie 6.1 meV apart. The edge lies 0.021 Å⁻¹ from Γ, where time reversal makes them meet, and 1.1 meV higher than the band there. At Γ another level lies only 10 meV away, so no one linear coefficient describes it. In the directions that were tried, a step of 0.004 Å⁻¹ parts the two levels nearest the gap as an α of up to 0.47 eV Å would, which doesn't count.", "Spins at the conduction edge: the band's two branches lie within 1 meV of each other. Near Γ they part by 2αk, with a linear coefficient α of 0.60 eV Å roughly along [1 0 −1], 0.51 along [0 1 0], and next to nothing at right angles to both. The spins turn the opposite way to k as k goes round the point, in Dresselhaus's pattern. Their component along any one axis makes up at most 58% of their squared length, with each direction of k weighted by its splitting squared. Rashba's pattern makes up 4% of the spins' squared length, with the same weights.", "The remaining notes are on the crystal's structure and ground state.", "In r²SCAN+rVV10, a gap as narrow as this crystal's is often half the real one, or less."]}, "run_times": {"this_property": ["r²SCAN single point, 2 runs (8 atoms): 14 s (48 k-points) and 32 s (200 k-points) on 4 vCPUs (AMD EPYC).", "r²SCAN single point with band energies (8 atoms, 120 k-points, bands at 174 k-points): 20 s on 16 vCPUs (AMD EPYC).", "r²SCAN single point with band energies, 2 runs (8 atoms, 120 k-points, bands at 5 k-points): 21 to 23 s each on 4 vCPUs (AMD EPYC).", "r²SCAN+SOC single point with band energies (8 atoms, 72 k-points, with a search for the band edges over many further k-points): 49 s on 16 vCPUs (AMD EPYC).", "Together these used 24 vCPU-minutes."]}}